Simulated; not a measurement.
{"material": "amorphous Ti₀.₆Al₀.₄O₁.₈ on Ge", "family": "amorphous insulators on silicon, germanium and other cubic channels", "design": {"channel": "Ge", "host": "Ti", "guest": "Al", "share": 0.4, "nitrogen": 0}, "what": "one periodic stack of amorphous Ti₀.₆Al₀.₄O₁.₈ and Ge(001), with two interfaces", "formula": "Al20Ti30Ge88O106", "method": "A stack is periodic, with two abrupt interfaces on Ge(001), and has no native oxide, interlayer, hydrogen or fixed charge. The insulator has just enough extra anions to take the electrons of the faces' cut bonds. The insulator was melted and quenched between the faces by the learned potential PET-MAD, with every mass set to 25 u, under restraints that keep the channel whole, its back bonds free of anions, the anions apart and the film unpolarised. Then r²SCAN relaxed it for up to about eight steps at one k-point, with the channel's inner planes held, and lined up the two sides by the potentials at their atoms. The insulator's edges are medians over 6 cells of the glass alone, which PET-MAD quenched and r²SCAN relaxed. They are from PBE0 with 1/ε∞ of exact exchange, in one snapshot of PET-MAD's zero-point and 300 K vibrations. The channel's edges are HSE06's at r²SCAN's lattice, with the valence edge raised as spin–orbit coupling raises r²SCAN's. The code is our DFT code, but for the channel's lattice and spin–orbit shift and the glass's ε∞, which are VASP's.", "check_against_measurements": {"summary": "This method failed its check, against internal photoemission from one group on 12 channels and photoemission from seven groups on silicon. Between channels, a change in the insulator's conduction edge over the channel's valence edge was 0.68 eV off (root mean square), where 0.5 was allowed and predicting no change gives 0.70. A change of insulator was 0.69 eV off for electrons, against 0.64, and 0.87 for holes, against 0.92. Without silica, both were about twice as far off as predicting no change. Against internal photoemission, the conduction edges of insulators other than silica lay 0.5 eV too low on silicon, on average, and 0.5 eV too high on germanium. Barriers for holes were 0.7 eV too high on average, and Al₂O₃'s and HfO₂'s on silicon 0.9 to 2.3 eV too high. Nine of the alloy channels weren't compared, SiGe among them. The channel's gap, which the barrier for electrons subtracts, is unchecked, as are the density, the permittivity and the bonds.", "properties": {}}, "caveats": ["The potential feels no long-range field, and it sets where the ions near the interface end up, and so the interface's dipole. Melting eight pairs again in r²SCAN moved their mean barriers by up to 0.7 eV, and the standard errors leave that out.", "A stack has a gap if r²SCAN gives it over 0.3 eV at its one k-point. The others are averaged in, and the mean is unsound if they are the majority.", "By our own rule, a cell is partly crystallised if its cations' strongest Bragg peak is over half a perfect crystal's. Glassy ones have 0.15 to 0.4 of it, and some lie between.", "The hybrid's gaps of these glasses can miss those of real films by about 2 eV either way. Silica's is 9.9 eV against a measured 8.9 (Afanas'ev and Stesmans, 2000)."], "this_stack": {"electron_barrier_ev": 1.463, "hole_barrier_ev": 3.265, "r2scan_gap_at_one_k_point_ev": 0.605}, "mean_of_all_stacks": {"electron_barrier_ev": 1.26, "hole_barrier_ev": 3.468, "percent_with_a_gap": 100.0}, "partly_crystallised": false, "strongest_bragg_peak_of_the_cations": 0.201, "mean_atom_of_the_channel_faces": {"bonds_to_insulator_anions": 1.938, "bonds_to_insulator_cations": 0.062, "bonds_along_the_face": 0.0, "share_with_under_four_bonds": 0.062}, "largest_force_left_ev_angstrom": 0.063, "quench_ps": 14.4, "structure_from_learned_potential": {"lattice_angstrom": [[11.361, 0.0, 0.0], [0.0, 11.361, 0.0], [0.0, 0.0, 32.599]], "sites_fractional": [["Ge", 0.0177, 0.0227, 0.4309], ["Ge", 0.2715, 0.2565, 0.4384], ["Ge", 0.0026, 0.492, 0.4477], ["Ge", 0.2746, 0.7846, 0.441], ["Ge", 0.4981, 0.9803, 0.436], ["Ge", 0.776, 0.2712, 0.4326], ["Ge", 0.4737, 0.4899, 0.4363], ["Ge", 0.7501, 0.7418, 0.4413], ["Ge", 0.1237, 0.3723, 0.3964], ["Ge", 0.3846, 0.1221, 0.3934], ["Ge", 0.1392, 0.8843, 0.3917], ["Ge", 0.3677, 0.635, 0.3944], ["Ge", 0.6269, 0.3872, 0.3943], ["Ge", 0.8704, 0.1228, 0.3873], ["Ge", 0.6286, 0.8629, 0.393], ["Ge", 0.8883, 0.6233, 0.397], ["Ge", 0.0027, 0.2512, 0.3487], ["Ge", 0.2586, 0.0065, 0.3478], ["Ge", 0.0045, 0.7538, 0.3513], ["Ge", 0.2472, 0.4995, 0.3513], ["Ge", 0.5054, 0.2531, 0.3506], ["Ge", 0.7439, 0.9932, 0.3484], ["Ge", 0.4991, 0.7478, 0.3494], ["Ge", 0.7562, 0.5077, 0.3504], ["Ge", 0.125, 0.125, 0.3049], ["Ge", 0.375, 0.375, 0.3049], ["Ge", 0.125, 0.625, 0.3049], ["Ge", 0.375, 0.875, 0.3049], ["Ge", 0.625, 0.125, 0.3049], ["Ge", 0.875, 0.375, 0.3049], ["Ge", 0.625, 0.625, 0.3049], ["Ge", 0.875, 0.875, 0.3049], ["Ge", 0.0, 0.0, 0.2614], ["Ge", 0.25, 0.25, 0.2614], ["Ge", 0.0, 0.5, 0.2614], ["Ge", 0.25, 0.75, 0.2614], ["Ge", 0.5, 0.0, 0.2614], ["Ge", 0.75, 0.25, 0.2614], ["Ge", 0.5, 0.5, 0.2614], ["Ge", 0.75, 0.75, 0.2614], ["Ge", 0.125, 0.375, 0.2178], ["Ge", 0.375, 0.125, 0.2178], ["Ge", 0.125, 0.875, 0.2178], ["Ge", 0.375, 0.625, 0.2178], ["Ge", 0.625, 0.375, 0.2178], ["Ge", 0.875, 0.125, 0.2178], ["Ge", 0.625, 0.875, 0.2178], ["Ge", 0.875, 0.625, 0.2178], ["Ge", 0.0, 0.25, 0.1742], ["Ge", 0.25, 0.0, 0.1742], ["Ge", 0.0, 0.75, 0.1742], ["Ge", 0.25, 0.5, 0.1742], ["Ge", 0.5, 0.25, 0.1742], ["Ge", 0.75, 0.0, 0.1742], ["Ge", 0.5, 0.75, 0.1742], ["Ge", 0.75, 0.5, 0.1742], ["Ge", 0.125, 0.125, 0.1307], ["Ge", 0.375, 0.375, 0.1307], ["Ge", 0.125, 0.625, 0.1307], ["Ge", 0.375, 0.875, 0.1307], ["Ge", 0.625, 0.125, 0.1307], ["Ge", 0.875, 0.375, 0.1307], ["Ge", 0.625, 0.625, 0.1307], ["Ge", 0.875, 0.875, 0.1307], ["Ge", 0.9975, 0.0013, 0.082], ["Ge", 0.2516, 0.251, 0.0871], ["Ge", 0.0021, 0.4988, 0.0866], ["Ge", 0.247, 0.7573, 0.087], ["Ge", 0.498, 0.9985, 0.0893], ["Ge", 0.7547, 0.2477, 0.0853], ["Ge", 0.5036, 0.4958, 0.0886], ["Ge", 0.7514, 0.7546, 0.0884], ["Ge", 0.1403, 0.3862, 0.0429], ["Ge", 0.3759, 0.1194, 0.0465], ["Ge", 0.1319, 0.8797, 0.0383], ["Ge", 0.3827, 0.631, 0.0506], ["Ge", 0.6326, 0.3783, 0.0447], ["Ge", 0.8715, 0.1315, 0.0343], ["Ge", 0.6273, 0.8838, 0.0464], ["Ge", 0.8796, 0.6336, 0.0468], ["Ge", 0.0341, 0.2494, 0.9983], ["Ge", 0.242, 0.0305, 0.9953], ["Ge", 0.0239, 0.7264, 0.0007], ["Ge", 0.2596, 0.5325, 0.0021], ["Ge", 0.5053, 0.2435, 0.0076], ["Ge", 0.7052, 0.0229, 0.9941], ["Ge", 0.5228, 0.7328, 0.0076], ["Ge", 0.7348, 0.5325, 0.0051], ["O", 0.2718, 0.2481, 0.7803], ["O", 0.322, 0.7802, 0.6518], ["O", 0.2214, 0.7404, 0.4879], ["O", 0.292, 0.8093, 0.5803], ["Al", 0.7263, 0.1436, 0.8402], ["Ti", 0.5734, 0.9588, 0.7771], ["O", 0.7371, 0.8432, 0.7545], ["O", 0.5584, 0.5839, 0.6337], ["O", 0.6803, 0.3324, 0.9283], ["O", 0.5666, 0.4175, 0.6912], ["O", 0.7167, 0.6588, 0.8048], ["O", 0.314, 0.7938, 0.7432], ["Ti", 0.0893, 0.3835, 0.9024], ["O", 0.1124, 0.1156, 0.0034], ["O", 0.5574, 0.7411, 0.8922], ["O", 0.7984, 0.7611, 0.6029], ["O", 0.8785, 0.6344, 0.5245], ["O", 0.2831, 0.1479, 0.8604], ["Ti", 0.8455, 0.7092, 0.7629], ["O", 0.9003, 0.3585, 0.4522], ["O", 0.2585, 0.3847, 0.8975], ["Al", 0.9877, 0.6659, 0.9086], ["O", 0.3825, 0.5906, 0.6981], ["O", 0.625, 0.3835, 0.7888], ["Ti", 0.4443, 0.6365, 0.9169], ["O", 0.6643, 0.1825, 0.5647], ["Al", 0.6523, 0.124, 0.5079], ["O", 0.5287, 0.3745, 0.5756], ["O", 0.7727, 0.4889, 0.7301], ["O", 0.6197, 0.6256, 0.9847], ["Al", 0.3629, 0.1037, 0.9036], ["Ti", 0.8602, 0.969, 0.7739], ["O", 0.7297, 0.1028, 0.8924], ["O", 0.9045, 0.272, 0.5863], ["Ti", 0.0156, 0.7879, 0.6918], ["O", 0.5388, 0.8249, 0.5969], ["Ti", 0.9609, 0.2304, 0.493], ["Ti", 0.5328, 0.5846, 0.6915], ["O", 0.3239, 0.3619, 0.6584], ["O", 0.0936, 0.9172, 0.6997], ["O", 0.9073, 0.3626, 0.8872], ["O", 0.6999, 0.0275, 0.8045], ["Ti", 0.9462, 0.6899, 0.5686], ["O", 0.3287, 0.6539, 0.8833], ["Al", 0.7325, 0.5843, 0.5183], ["O", 0.5589, 0.2474, 0.4943], ["Ti", 0.5639, 0.3975, 0.8393], ["Al", 0.9345, 0.3289, 0.8334], ["O", 0.1126, 0.4577, 0.6955], ["O", 0.4763, 0.5625, 0.8214], ["O", 0.4831, 0.0001, 0.9005], ["Al", 0.4522, 0.31, 0.6772], ["Al", 0.2089, 0.8183, 0.5342], ["O", 0.8977, 0.3931, 0.6754], ["Ti", 0.6433, 0.7235, 0.613], ["O", 0.4051, 0.356, 0.8379], ["O", 0.7511, 0.0159, 0.533], ["O", 0.8207, 0.4889, 0.9635], ["O", 0.2818, 0.2137, 0.4894], ["O", 0.6609, 0.5995, 0.5675], ["O", 0.8548, 0.6046, 0.8894], ["Al", 0.2914, 0.7147, 0.6985], ["O", 0.2142, 0.5699, 0.6214], ["O", 0.6018, 0.14, 0.9759], ["O", 0.8084, 0.0455, 0.7259], ["Ti", 0.2788, 0.1171, 0.5364], ["Al", 0.104, 0.0484, 0.7258], ["O", 0.3693, 0.3763, 0.4288], ["O", 0.6942, 0.4822, 0.8629], ["O", 0.2176, 0.4748, 0.8222], ["O", 0.8297, 0.2297, 0.8135], ["O", 0.9986, 0.9378, 0.4748], ["O", 0.5625, 0.9692, 0.722], ["Ti", 0.1849, 0.7191, 0.6187], ["O", 0.145, 0.6323, 0.9907], ["O", 0.4026, 0.3339, 0.9834], ["O", 0.4817, 0.4963, 0.4899], ["O", 0.6397, 0.7542, 0.6735], ["O", 0.7932, 0.8395, 0.48], ["O", 0.7313, 0.4117, 0.6301], ["Al", 0.0651, 0.2761, 0.5737], ["O", 0.9289, 0.5547, 0.602], ["Ti", 0.7107, 0.8938, 0.6932], ["Ti", 0.3338, 0.5083, 0.8518], ["O", 0.2484, 0.0349, 0.7455], ["O", 0.9434, 0.1107, 0.5316], ["Ti", 0.5655, 0.3841, 0.5175], ["Ti", 0.7889, 0.4473, 0.9098], ["O", 0.2813, 0.0462, 0.9447], ["Al", 0.5259, 0.2168, 0.5872], ["Al", 0.3563, 0.1467, 0.7545], ["Al", 0.7298, 0.391, 0.686], ["O", 0.2276, 0.9699, 0.526], ["O", 0.9921, 0.0766, 0.7643], ["O", 0.6087, 0.2438, 0.8536], ["O", 0.9616, 0.7464, 0.9534], ["Al", 0.8133, 0.5804, 0.838], ["O", 0.4199, 0.1331, 0.5629], ["O", 0.7151, 0.4304, 0.5161], ["O", 0.1077, 0.7138, 0.5612], ["O", 0.9525, 0.3333, 0.7521], ["O", 0.9197, 0.937, 0.8271], ["O", 0.1441, 0.6928, 0.6855], ["O", 0.0346, 0.1572, 0.6944], ["Al", 0.3989, 0.8626, 0.6149], ["O", 0.3456, 0.5327, 0.9569], ["O", 0.9552, 0.8358, 0.7574], ["O", 0.8702, 0.4565, 0.8098], ["O", 0.5297, 0.2143, 0.6416], ["O", 0.4416, 0.1872, 0.7121], ["O", 0.0804, 0.3715, 0.6167], ["O", 0.4368, 0.043, 0.7859], ["O", 0.0256, 0.7898, 0.6305], ["O", 0.9381, 0.6384, 0.7225], ["Al", 0.1954, 0.4345, 0.6485], ["Ti", 0.5545, 0.8743, 0.922], ["O", 0.4791, 0.4814, 0.9003], ["Ti", 0.9102, 0.1802, 0.7255], ["O", 0.4482, 0.2319, 0.9161], ["O", 0.0689, 0.5327, 0.9118], ["O", 0.3914, 0.8799, 0.4552], ["Ti", 0.8216, 0.1252, 0.5733], ["O", 0.7819, 0.1899, 0.4798], ["O", 0.416, 0.994, 0.6436], ["O", 0.0613, 0.296, 0.9481], ["Ti", 0.2502, 0.281, 0.8327], ["Ti", 0.3096, 0.9046, 0.7796], ["O", 0.8605, 0.8594, 0.6742], ["O", 0.9273, 0.6807, 0.8108], ["O", 0.5757, 0.0214, 0.4784], ["O", 0.4925, 0.8294, 0.7977], ["O", 0.8648, 0.0308, 0.6126], ["O", 0.6595, 0.9993, 0.6553], ["O", 0.1766, 0.1765, 0.5725], ["O", 0.0825, 0.3037, 0.8472], ["Ti", 0.9768, 0.467, 0.7183], ["Ti", 0.9103, 0.4096, 0.6189], ["O", 0.7539, 0.268, 0.7206], ["O", 0.5692, 0.6412, 0.7428], ["O", 0.4569, 0.7833, 0.9601], ["Al", 0.8949, 0.8793, 0.6179], ["Al", 0.6206, 0.4795, 0.6], ["Ti", 0.7731, 0.3711, 0.7683], ["Ti", 0.0268, 0.8199, 0.8241], ["Ti", 0.5215, 0.0662, 0.6722], ["Al", 0.3887, 0.3799, 0.9309], ["O", 0.6811, 0.9192, 0.954], ["O", 0.9365, 0.8636, 0.5595], ["O", 0.0579, 0.1606, 0.4548], ["O", 0.0424, 0.3298, 0.5228], ["Ti", 0.6162, 0.1978, 0.913], ["O", 0.0481, 0.7657, 0.8734], ["O", 0.6771, 0.6359, 0.4709], ["Ti", 0.8804, 0.9331, 0.5134], ["Ti", 0.5577, 0.6747, 0.795], ["O", 0.183, 0.872, 0.8087]]}, "structure_after_r2scan": {"lattice_angstrom": [[11.361, 0.0, 0.0], [0.0, 11.361, 0.0], [0.0, 0.0, 32.599]], "sites_fractional": [["Ge", 0.0087, 0.0202, 0.4287], ["Ge", 0.2615, 0.2529, 0.4386], ["Ge", 0.9952, 0.485, 0.4541], ["Ge", 0.2651, 0.7801, 0.4391], ["Ge", 0.4883, 0.974, 0.4355], ["Ge", 0.7675, 0.2678, 0.4317], ["Ge", 0.464, 0.4843, 0.4353], ["Ge", 0.7417, 0.7339, 0.4412], ["Ge", 0.1129, 0.3796, 0.3945], ["Ge", 0.3788, 0.1202, 0.3919], ["Ge", 0.1325, 0.8833, 0.3912], ["Ge", 0.3627, 0.632, 0.3941], ["Ge", 0.6215, 0.3869, 0.3948], ["Ge", 0.8647, 0.1234, 0.3865], ["Ge", 0.6251, 0.8613, 0.3913], ["Ge", 0.8896, 0.616, 0.3964], ["Ge", 0.0005, 0.2501, 0.3484], ["Ge", 0.2546, 0.0027, 0.3473], ["Ge", 0.0006, 0.7511, 0.3508], ["Ge", 0.2452, 0.4971, 0.3504], ["Ge", 0.5031, 0.2519, 0.3506], ["Ge", 0.7422, 0.9922, 0.3475], ["Ge", 0.4953, 0.7446, 0.3488], ["Ge", 0.7543, 0.5057, 0.3506], ["Ge", 0.125, 0.125, 0.3049], ["Ge", 0.375, 0.375, 0.3049], ["Ge", 0.125, 0.625, 0.3049], ["Ge", 0.375, 0.875, 0.3049], ["Ge", 0.625, 0.125, 0.3049], ["Ge", 0.875, 0.375, 0.3049], ["Ge", 0.625, 0.625, 0.3049], ["Ge", 0.875, 0.875, 0.3049], ["Ge", 0.0, 0.0, 0.2614], ["Ge", 0.25, 0.25, 0.2614], ["Ge", 0.0, 0.5, 0.2614], ["Ge", 0.25, 0.75, 0.2614], ["Ge", 0.5, 0.0, 0.2614], ["Ge", 0.75, 0.25, 0.2614], ["Ge", 0.5, 0.5, 0.2614], ["Ge", 0.75, 0.75, 0.2614], ["Ge", 0.125, 0.375, 0.2178], ["Ge", 0.375, 0.125, 0.2178], ["Ge", 0.125, 0.875, 0.2178], ["Ge", 0.375, 0.625, 0.2178], ["Ge", 0.625, 0.375, 0.2178], ["Ge", 0.875, 0.125, 0.2178], ["Ge", 0.625, 0.875, 0.2178], ["Ge", 0.875, 0.625, 0.2178], ["Ge", 0.0, 0.25, 0.1742], ["Ge", 0.25, 0.0, 0.1742], ["Ge", 0.0, 0.75, 0.1742], ["Ge", 0.25, 0.5, 0.1742], ["Ge", 0.5, 0.25, 0.1742], ["Ge", 0.75, 0.0, 0.1742], ["Ge", 0.5, 0.75, 0.1742], ["Ge", 0.75, 0.5, 0.1742], ["Ge", 0.125, 0.125, 0.1307], ["Ge", 0.375, 0.375, 0.1307], ["Ge", 0.125, 0.625, 0.1307], ["Ge", 0.375, 0.875, 0.1307], ["Ge", 0.625, 0.125, 0.1307], ["Ge", 0.875, 0.375, 0.1307], ["Ge", 0.625, 0.625, 0.1307], ["Ge", 0.875, 0.875, 0.1307], ["Ge", 0.9963, 0.001, 0.0818], ["Ge", 0.25, 0.2521, 0.0869], ["Ge", 0.0016, 0.4986, 0.0866], ["Ge", 0.2459, 0.7564, 0.0871], ["Ge", 0.4971, 0.9986, 0.0892], ["Ge", 0.7527, 0.2476, 0.0854], ["Ge", 0.503, 0.4957, 0.0886], ["Ge", 0.7517, 0.7541, 0.0879], ["Ge", 0.1362, 0.3843, 0.0414], ["Ge", 0.3735, 0.1192, 0.0462], ["Ge", 0.1285, 0.8765, 0.0377], ["Ge", 0.3774, 0.6264, 0.0499], ["Ge", 0.6295, 0.3766, 0.0439], ["Ge", 0.8662, 0.1286, 0.0338], ["Ge", 0.6217, 0.8795, 0.0456], ["Ge", 0.8784, 0.631, 0.0456], ["Ge", 0.0281, 0.2447, 0.9985], ["Ge", 0.2377, 0.0282, 0.9964], ["Ge", 0.0209, 0.724, 0.9992], ["Ge", 0.2529, 0.5319, 0.0007], ["Ge", 0.5018, 0.2424, 0.007], ["Ge", 0.6965, 0.0183, 0.9936], ["Ge", 0.5168, 0.7284, 0.0073], ["Ge", 0.731, 0.5305, 0.0048], ["O", 0.2567, 0.236, 0.7802], ["O", 0.3144, 0.754, 0.6491], ["O", 0.2096, 0.7326, 0.4856], ["O", 0.2726, 0.8012, 0.579], ["Al", 0.7125, 0.1362, 0.8378], ["Ti", 0.5593, 0.9474, 0.7747], ["O", 0.7204, 0.8363, 0.7526], ["O", 0.5464, 0.5757, 0.6364], ["O", 0.6671, 0.3263, 0.9252], ["O", 0.5443, 0.3923, 0.6901], ["O", 0.7015, 0.6467, 0.8003], ["O", 0.3011, 0.7827, 0.7387], ["Ti", 0.0765, 0.3769, 0.9016], ["O", 0.1068, 0.1115, 0.0004], ["O", 0.5476, 0.7338, 0.8918], ["O", 0.7852, 0.754, 0.5996], ["O", 0.8594, 0.626, 0.5229], ["O", 0.2717, 0.1374, 0.8604], ["Ti", 0.8292, 0.702, 0.7596], ["O", 0.8926, 0.3518, 0.4521], ["O", 0.2468, 0.3773, 0.8957], ["Al", 0.9736, 0.6587, 0.9075], ["O", 0.3497, 0.5631, 0.6989], ["O", 0.611, 0.3787, 0.7878], ["Ti", 0.4338, 0.6295, 0.9154], ["O", 0.6465, 0.1767, 0.5618], ["Al", 0.6392, 0.1203, 0.5061], ["O", 0.5117, 0.366, 0.5747], ["O", 0.7526, 0.4774, 0.7273], ["O", 0.6158, 0.6236, 0.9845], ["Al", 0.3545, 0.0948, 0.9035], ["Ti", 0.8434, 0.9599, 0.7724], ["O", 0.7184, 0.0972, 0.8898], ["O", 0.8864, 0.264, 0.5836], ["Ti", 0.9989, 0.781, 0.6885], ["O", 0.5227, 0.8107, 0.5934], ["Ti", 0.9501, 0.2204, 0.4912], ["Ti", 0.4999, 0.5519, 0.6914], ["O", 0.3038, 0.3476, 0.6546], ["O", 0.0819, 0.9072, 0.6967], ["O", 0.8944, 0.3555, 0.8856], ["O", 0.6848, 0.0206, 0.8018], ["Ti", 0.9293, 0.6811, 0.5667], ["O", 0.3193, 0.6483, 0.881], ["Al", 0.7127, 0.5764, 0.5176], ["O", 0.5456, 0.2422, 0.4904], ["Ti", 0.5503, 0.3884, 0.8391], ["Al", 0.9217, 0.3208, 0.8325], ["O", 0.0967, 0.4486, 0.6927], ["O", 0.4611, 0.5565, 0.8176], ["O", 0.4754, 0.9932, 0.899], ["Al", 0.4273, 0.2903, 0.6747], ["Al", 0.1926, 0.8084, 0.5322], ["O", 0.881, 0.3824, 0.6733], ["Ti", 0.6306, 0.7174, 0.613], ["O", 0.3902, 0.35, 0.8356], ["O", 0.7376, 0.01, 0.5312], ["O", 0.8084, 0.4846, 0.9611], ["O", 0.2709, 0.2099, 0.4895], ["O", 0.6428, 0.5881, 0.5673], ["O", 0.8424, 0.5985, 0.8864], ["Al", 0.2723, 0.6966, 0.696], ["O", 0.1971, 0.5555, 0.6174], ["O", 0.5953, 0.1369, 0.9747], ["O", 0.7966, 0.0362, 0.7236], ["Ti", 0.2618, 0.107, 0.535], ["Al", 0.0887, 0.0363, 0.7238], ["O", 0.3603, 0.3698, 0.4274], ["O", 0.6815, 0.4763, 0.8607], ["O", 0.2013, 0.4745, 0.8206], ["O", 0.8181, 0.2208, 0.8114], ["O", 0.9823, 0.9317, 0.4713], ["O", 0.5491, 0.9617, 0.7198], ["Ti", 0.1692, 0.7053, 0.6162], ["O", 0.1424, 0.6326, 0.9868], ["O", 0.4004, 0.3292, 0.9809], ["O", 0.4697, 0.4909, 0.4891], ["O", 0.6375, 0.7682, 0.6681], ["O", 0.7769, 0.8327, 0.4801], ["O", 0.7119, 0.399, 0.6292], ["Al", 0.0473, 0.2656, 0.572], ["O", 0.9107, 0.5461, 0.6008], ["Ti", 0.7026, 0.9003, 0.6903], ["Ti", 0.3187, 0.5028, 0.8497], ["O", 0.2314, 0.0223, 0.7444], ["O", 0.9299, 0.1017, 0.53], ["Ti", 0.5503, 0.3758, 0.5163], ["Ti", 0.7764, 0.4426, 0.9082], ["O", 0.2793, 0.037, 0.9456], ["Al", 0.5084, 0.2078, 0.5851], ["Al", 0.3382, 0.1332, 0.754], ["Al", 0.7128, 0.3762, 0.6847], ["O", 0.2117, 0.9604, 0.5232], ["O", 0.9787, 0.0664, 0.7627], ["O", 0.5947, 0.2348, 0.8509], ["O", 0.9523, 0.7393, 0.9523], ["Al", 0.7982, 0.5723, 0.8354], ["O", 0.4034, 0.124, 0.5605], ["O", 0.6996, 0.4223, 0.5142], ["O", 0.0912, 0.7024, 0.5584], ["O", 0.939, 0.3272, 0.7495], ["O", 0.9054, 0.9265, 0.8243], ["O", 0.1262, 0.6818, 0.6811], ["O", 0.0211, 0.1486, 0.6932], ["Al", 0.3842, 0.8448, 0.6131], ["O", 0.3377, 0.5263, 0.9548], ["O", 0.9378, 0.8277, 0.7535], ["O", 0.8564, 0.4468, 0.8079], ["O", 0.5065, 0.2002, 0.6391], ["O", 0.4181, 0.1712, 0.7101], ["O", 0.0605, 0.3606, 0.6148], ["O", 0.4207, 0.0286, 0.7839], ["O", 0.0113, 0.7807, 0.6273], ["O", 0.9198, 0.6303, 0.7187], ["Al", 0.1764, 0.4231, 0.6457], ["Ti", 0.5448, 0.8673, 0.9219], ["O", 0.4684, 0.4743, 0.8972], ["Ti", 0.8994, 0.1732, 0.7253], ["O", 0.4378, 0.2256, 0.9136], ["O", 0.0556, 0.5263, 0.9101], ["O", 0.383, 0.8731, 0.4533], ["Ti", 0.8048, 0.1174, 0.571], ["O", 0.7709, 0.1829, 0.4784], ["O", 0.3991, 0.975, 0.642], ["O", 0.0498, 0.2932, 0.9477], ["Ti", 0.238, 0.2695, 0.8329], ["Ti", 0.2946, 0.8895, 0.7765], ["O", 0.852, 0.8591, 0.6704], ["O", 0.9116, 0.672, 0.8076], ["O", 0.5639, 0.0138, 0.4781], ["O", 0.479, 0.8154, 0.794], ["O", 0.852, 0.0237, 0.6097], ["O", 0.6461, 0.0062, 0.6532], ["O", 0.1577, 0.1645, 0.5707], ["O", 0.0704, 0.2962, 0.846], ["Ti", 0.9607, 0.4593, 0.7153], ["Ti", 0.8908, 0.4005, 0.6169], ["O", 0.7399, 0.2566, 0.7202], ["O", 0.551, 0.6311, 0.7361], ["O", 0.4487, 0.7761, 0.9594], ["Al", 0.8827, 0.8723, 0.6143], ["Al", 0.601, 0.4712, 0.6002], ["Ti", 0.7578, 0.3636, 0.767], ["Ti", 0.0115, 0.8077, 0.822], ["Ti", 0.5014, 0.0536, 0.6702], ["Al", 0.3789, 0.3743, 0.9291], ["O", 0.6716, 0.9171, 0.9523], ["O", 0.9256, 0.8563, 0.5569], ["O", 0.0526, 0.1553, 0.4541], ["O", 0.0284, 0.3216, 0.5215], ["Ti", 0.6051, 0.189, 0.9121], ["O", 0.0332, 0.7568, 0.8713], ["O", 0.6646, 0.6273, 0.4689], ["Ti", 0.8687, 0.9287, 0.5114], ["Ti", 0.5426, 0.6623, 0.7896], ["O", 0.1675, 0.8529, 0.8048]]}, "definitions": "The barrier for holes is the channel's valence edge less the insulator's, and that for electrons is the insulator's conduction edge less the channel's. By our own rule, the glass's valence edge passes over one filled level for every 20 anions, which in oxides usually puts it 0.2 to 0.7 eV under the highest, and with nitrogen can put it further. Its conduction edge passes over up to as many empty levels that are spread over fewer than ten atoms.", "run_times": ["r²SCAN and HSE06 on the channel's crystal in our DFT code (8 atoms): 44 s on 16 vCPUs (Intel Xeon).", "melt, quench and vibrations of the glass with PET-MAD, 6 runs (112 atoms): 2,667 to 2,996 s each on 4 vCPUs (AMD EPYC).", "r²SCAN relaxation of the glass in our DFT code, 6 runs (112 atoms): 187 to 575 s each on 16 vCPUs (AMD EPYC, Intel Xeon).", "levels of the glass in our DFT code, once with HSE06 and twice with dielectric-dependent PBE0, 6 runs (112 atoms): 313 to 1,207 s each on 16 vCPUs (AMD EPYC, Intel Xeon).", "melt and quench of the insulator on the channel with PET-MAD, 10 runs (244 atoms): 1,110 to 1,631 s each on 16 vCPUs (AMD EPYC, Intel Xeon).", "r²SCAN relaxation of the stack in our DFT code, 10 runs (244 atoms): 225 to 374 s each on 16 vCPUs (AMD EPYC, Intel Xeon)."]}